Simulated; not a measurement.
{"formula": "Li3Sc2USe6", "space_group": "C2/m", "property": "band gap", "method": {"name": "HSE06, without phonons or spin–orbit coupling", "program": "dft", "known_error": "We have no test on such magnets, and in our tests on four magnetic dioxides of actinides HSE06 missed the measured gap by 0.3 eV on average."}, "notes": ["Whether the gap is direct is judged in the zone of the magnetic cell, which is twice as large as the crystal's primitive cell and folds its bands.", "HSE06 with spin–orbit coupling isn't set up here for magnets.", "Spin–orbit coupling, which is left out, splits a partly filled f shell, and may change this gap markedly.", "The remaining notes are on the crystal's structure and ground state.", "A partly filled 5f shell has several states in r²SCAN, and a calculation can end in one that is up to 0.1 eV per atom above the lowest, with another gap and another ranking of the magnetic orders.", "The ground state's moments on uranium are the spins alone, without the orbital moments that spin–orbit coupling brings. The real moments on uranium, and their order, may be quite different, or they may vanish.", "r²SCAN puts the filled 5f levels of uranium too high and the empty ones too low, so the real gap may be much wider than r²SCAN's.", "The ground state's band edges weren't searched for again with spin–orbit coupling, so its gap with that may be too wide. The ground state's two gaps alone don't show whether spin–orbit coupling has inverted the bands.", "r²SCAN can choose the wrong magnetic order, or give one to a crystal that really has none."], "caution": "The crystal's structure or ground state is in some doubt; see the notes after the results.", "values": {"band_gap_eV": 0.94, "gap_type": "indirect, but nearly direct", "least_direct_gap_eV": 0.97, "band_gap_with_spin_orbit_eV": null}, "structure": {"cell": {"a": 6.874, "b": 11.922, "c": 6.848, "beta": 109.55}, "sites": [["Li", "2a", 0, 0, 0], ["Li", "4g", 0, 0.3315, 0], ["Sc", "4h", 0, 0.1668, 0.5], ["U", "2d", 0, 0.5, 0.5], ["Se", "4i", 0.2306, 0, 0.7483], ["Se", "8j", 0.242, 0.1761, 0.2544]], "relaxed_in": "r²SCAN", "starting_structure": "a calculated one from the Alexandria database"}, "ground_state": {"method": "r²SCAN", "program": "dft", "energy_above_hull_meV_per_atom": 21, "band_gap_eV": 0.22, "band_gap_with_spin_orbit_eV": 0.12, "magnetic_order": "antiferromagnetic", "kind_of_order_is_decided_in_this_method": false}, "notes_on_the_results": {"notes": ["The remaining notes are on the crystal's structure and ground state.", "The magnetic order is undecided, since the lowest states are too close to rank with confidence.", "The gap depends on the order: in r²SCAN and on the same k-points, another state, with a net moment of 3.0 μB per formula unit, has no gap."]}, "run_times": {"this_property": ["HSE06 single point with band energies, with its SCF unconverged, 2 runs (24 atoms, 18 k-points, bands at 7 k-points, spin-polarised): 90 s to 5.0 min each on 32 vCPUs (AMD EPYC).", "PBEsol+U single point, 2 runs (24 atoms, 9 k-points, spin-polarised): 32 s to 18 min each on 4 vCPUs (Intel Xeon).", "PBEsol+U search for the lowest filling of the orbitals (24 atoms, 9 k-points, spin-polarised, light settings): 14 min on 4 vCPUs (Intel Xeon).", "HSE06 single point with band energies, 2 runs (24 atoms, 18 k-points, bands at 7 k-points, spin-polarised): 18 to 28 min each on 32 vCPUs (AMD EPYC).", "Together these used 30 vCPU-hours."]}}